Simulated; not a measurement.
{"formula": "MgBr2", "space_group": "P-3m1", "property": "relaxed structure and ground state", "method": {"name": "RPBE", "program": "dft", "in_general": "The crystal is relaxed with density functional theory in a plane-wave PAW code, using RPBE, a GGA functional, with spin. DFT starts from a learned potential's guess (PET-MAD or PET-OMat) where that lies near the starting structure, and from the starting structure too where the guess goes far. A few collinear magnetic orders are tried wherever a moment survives, and the relaxation keeps the starting symmetry unless such an order lowers it. All this is at 0 K, for perfectly ordered crystals, without zero-point energy, spin–orbit coupling, a Hubbard U or long-range dispersion forces."}, "caution": "Some of these results are doubtful; see the notes after them.", "structure": {"cell": {"a": 3.952, "c": 7.84}, "sites": [["Mg", "1a", 0, 0, 0], ["Br", "2d", "1/3", "2/3", 0.1927]], "relaxed_in": "RPBE", "starting_structure": "a calculated one from the Materials Project", "before_relaxation": {"space_group": "P-3m1", "cell": {"a": 3.857, "c": 6.402}, "sites": [["Mg", "1a", 0, 0, 0], ["Br", "2d", "1/3", "2/3", 0.2335]]}}, "values": {"volume_Å3_per_atom": 35.35, "density_g_per_cm3": 2.88, "formation_energy_eV_per_atom": -1.481, "band_gap_eV": 4.56, "least_direct_gap_eV": 4.56, "magnetic_order": "none"}, "measured": ["Measured at an unlisted temperature: a = 3.810 Å and c = 6.260 Å (Wyckoff, Crystal Structures, volume 1, 1963; COD 9009107). The relaxed volume is 34.8% larger. Only the cell is compared, since that entry's coordinates are uncertain."], "notes_on_the_results": {"notes": ["Relaxed MgBr₂: space group P-3m1, 3 atoms in the primitive cell, 35.35 Å³ per atom, 2.88 g/cm³", "Neighbours: Mg has 6 Br at 2.74 Å [MgBr₆ octahedron]. Br has 3 Mg at 2.74 Å. The shortest Mg–Mg distance is 3.95 Å.", "The strongest bonds, judged by their lengths, form layers, and the shortest contact between those is Br–Br at 5.33 Å.", "Formation energy: −1.481 eV per atom, from hcp Mg (space group P6_3/mmc) and solid Br₂ (space group Cmce).", "Magnetism: no moments survive from a start with parallel spins.", "Band gap (RPBE): 4.56 eV, direct, at Γ."], "on_the_method": {"caveats": ["Its layers, chains or molecules are all but unbound in this functional, so its volume probably depends on where the relaxation stopped."]}}, "run_times": {"this_calculation": ["RPBE single point (3 atoms, 144 k-points, spin-polarised): 3 s on 4 vCPUs (AMD EPYC).", "RPBE relaxation, 3 runs (3 atoms): from 3 s (108 k-points, 2 steps) to 5 s (144 k-points, 10 steps) on 4 vCPUs (AMD EPYC), summing to 12 s.", "RPBE single point with band energies, 2 runs (3 atoms, 108 k-points): 2 s (bands at 69 k-points) and 2 s (bands at 3 k-points) on 4 vCPUs (AMD EPYC).", "Together these used 76 vCPU-seconds."]}}